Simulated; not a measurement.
{"formula": "Hf3NiPd3As4", "space_group": "Pm", "property": "band gap", "method": {"name": "HSE06, without phonons or spin–orbit coupling, but for the values that name the coupling", "program": "dft", "known_error": "In our tests HSE06 closed several narrow gaps, of up to 0.3 eV, and an optical one of 0.75 eV. A zero can also be false where the real crystal has a lower symmetry."}, "structure": {"cell": {"a": 6.579, "b": 3.871, "c": 7.511, "beta": 90.22}, "sites": [["Hf", "1a", 0, 0, 0], ["Hf", "1a", 0.4883, 0, 0.8645], ["Hf", "1b", 0.5657, 0.5, 0.4825], ["Ni", "1a", 0.4059, 0, 0.2324], ["Pd", "1a", 0.8964, 0, 0.6154], ["Pd", "1b", 0.1918, 0.5, 0.7449], ["Pd", "1b", 0.6571, 0.5, 0.1147], ["As", "1a", 0.2868, 0, 0.5338], ["As", "1a", 0.7989, 0, 0.2998], ["As", "1b", 0.2661, 0.5, 0.0875], ["As", "1b", 0.7792, 0.5, 0.8015]], "relaxed_in": "r²SCAN", "starting_structure": "a calculated one from the Open Quantum Materials Database"}, "values": {"band_gap_eV": 0.0, "band_gap_with_spin_orbit_eV": 0.0}, "ground_state": {"method": "r²SCAN", "program": "dft", "energy_above_hull_meV_per_atom": 13, "band_gap_eV": 0.0, "band_gap_with_spin_orbit_eV": 0.0, "magnetic_order": "none"}, "notes_on_the_results": {"notes": ["The valence and conduction bands overlap, by at least 0.29 eV.", "When HSE06 is made self-consistent with spin–orbit coupling, any gap is still under 0.05 eV."]}, "run_times": {"this_property": ["HSE06 single point with band energies (11 atoms, 72 k-points, bands at 14 k-points): 67 s on 16 vCPUs (AMD EPYC).", "HSE06+SOC single point with band energies (11 atoms, 72 k-points, bands at 4 k-points): 5.0 min on 32 vCPUs (AMD EPYC).", "Together these used 3.0 vCPU-hours."]}}